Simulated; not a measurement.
{"material": "amorphous Sc₁O₁.₀₉N₀.₂₇ on 3C-SiC", "family": "amorphous insulators on silicon, germanium and other cubic channels", "design": {"channel": "3C-SiC", "host": "Sc", "guest": null, "share": 0.2, "nitrogen": 0.2}, "what": "one periodic stack of partly crystallised Sc₁O₁.₀₉N₀.₂₇ and 3C-SiC(001), with two interfaces", "formula": "Sc38C60N14O56Si70", "method": "A stack is periodic, with two abrupt interfaces on 3C-SiC(001), and has no native oxide, interlayer, hydrogen or fixed charge. Both of the channel's faces end in Si. The insulator has just enough extra anions to take the electrons of the faces' cut bonds. The insulator was melted and quenched between the faces by the learned potential PET-MAD, with every mass set to 25 u, under restraints that keep the channel whole, its back bonds free of anions, the anions apart and the film unpolarised. Then r²SCAN relaxed it for up to about eight steps at one k-point, with the channel's inner planes held, and lined up the two sides by the potentials at their atoms. The insulator's edges are medians over 6 cells of the glass alone, which PET-MAD quenched and r²SCAN relaxed. They are from PBE0 with 1/ε∞ of exact exchange, in one snapshot of PET-MAD's zero-point and 300 K vibrations. The channel's edges are HSE06's at r²SCAN's lattice, with the valence edge raised as spin–orbit coupling raises r²SCAN's. The code is our DFT code, but for the channel's lattice and spin–orbit shift and the glass's ε∞, which are VASP's.", "check_against_measurements": {"summary": "This method failed its check, against internal photoemission from one group on 12 channels and photoemission from seven groups on silicon. Between channels, a change in the insulator's conduction edge over the channel's valence edge was 0.68 eV off (root mean square), where 0.5 was allowed and predicting no change gives 0.70. A change of insulator was 0.69 eV off for electrons, against 0.64, and 0.87 for holes, against 0.92. Without silica, both were about twice as far off as predicting no change. Against internal photoemission, the conduction edges of insulators other than silica lay 0.5 eV too low on silicon, on average, and 0.5 eV too high on germanium. Barriers for holes were 0.7 eV too high on average, and Al₂O₃'s and HfO₂'s on silicon 0.9 to 2.3 eV too high. Nine of the alloy channels weren't compared, SiGe among them. The channel's gap, which the barrier for electrons subtracts, is unchecked, as are the density, the permittivity and the bonds.", "properties": {}}, "caveats": ["The potential feels no long-range field, and it sets where the ions near the interface end up, and so the interface's dipole. Melting eight pairs again in r²SCAN moved their mean barriers by up to 0.7 eV, and the standard errors leave that out.", "A stack has a gap if r²SCAN gives it over 0.3 eV at its one k-point. The others are averaged in, and the mean is unsound if they are the majority.", "By our own rule, a cell is partly crystallised if its cations' strongest Bragg peak is over half a perfect crystal's. Glassy ones have 0.15 to 0.4 of it, and some lie between.", "The hybrid's gaps of these glasses can miss those of real films by about 2 eV either way. Silica's is 9.9 eV against a measured 8.9 (Afanas'ev and Stesmans, 2000)."], "this_stack": {"electron_barrier_ev": 1.547, "hole_barrier_ev": 0.492, "r2scan_gap_at_one_k_point_ev": 2.072}, "mean_of_all_stacks": {"electron_barrier_ev": 1.811, "hole_barrier_ev": 0.227, "percent_with_a_gap": 100.0}, "partly_crystallised": true, "strongest_bragg_peak_of_the_cations": 0.526, "mean_atom_of_the_channel_faces": {"bonds_to_insulator_anions": 2.0, "bonds_to_insulator_cations": 0.0, "bonds_along_the_face": 0.0, "share_with_under_four_bonds": 0.0}, "largest_force_left_ev_angstrom": 0.068, "quench_ps": 14.1, "structure_from_learned_potential": {"lattice_angstrom": [[8.708, 4.354, 0.0], [-4.354, 8.708, 0.0], [0.0, 0.0, 29.564]], "sites_fractional": [["Si", 0.9887, 0.996, 0.4431], ["Si", 0.2962, 0.1001, 0.4423], ["Si", 0.175, 0.3914, 0.4409], ["Si", 0.4636, 0.4991, 0.4503], ["Si", 0.3981, 0.8015, 0.4397], ["Si", 0.6995, 0.8993, 0.4429], ["Si", 0.5927, 0.1991, 0.4448], ["Si", 0.8879, 0.2976, 0.4437], ["Si", 0.8319, 0.6068, 0.4411], ["Si", 0.1119, 0.7035, 0.4393], ["C", 0.242, 0.2464, 0.4053], ["C", 0.3472, 0.9512, 0.4052], ["C", 0.4477, 0.6468, 0.4076], ["C", 0.5416, 0.3557, 0.4104], ["C", 0.6449, 0.0489, 0.4066], ["C", 0.7523, 0.75, 0.4062], ["C", 0.8521, 0.45, 0.4049], ["C", 0.9442, 0.147, 0.4064], ["C", 0.0512, 0.8528, 0.4051], ["C", 0.1496, 0.5484, 0.4041], ["Si", 0.094, 0.1972, 0.3684], ["Si", 0.1989, 0.9014, 0.3677], ["Si", 0.2997, 0.598, 0.3679], ["Si", 0.3965, 0.3006, 0.3698], ["Si", 0.4992, 0.0005, 0.3684], ["Si", 0.6013, 0.6967, 0.3695], ["Si", 0.6963, 0.403, 0.3706], ["Si", 0.7963, 0.0988, 0.3689], ["Si", 0.9001, 0.8014, 0.368], ["Si", 0.9989, 0.4988, 0.3673], ["C", 0.15, 0.05, 0.3314], ["C", 0.45, 0.15, 0.3314], ["C", 0.35, 0.45, 0.3314], ["C", 0.65, 0.55, 0.3314], ["C", 0.55, 0.85, 0.3314], ["C", 0.85, 0.95, 0.3314], ["C", 0.75, 0.25, 0.3314], ["C", 0.05, 0.35, 0.3314], ["C", 0.95, 0.65, 0.3314], ["C", 0.25, 0.75, 0.3314], ["Si", 0.0, 0.0, 0.2945], ["Si", 0.3, 0.1, 0.2945], ["Si", 0.2, 0.4, 0.2945], ["Si", 0.5, 0.5, 0.2945], ["Si", 0.4, 0.8, 0.2945], ["Si", 0.7, 0.9, 0.2945], ["Si", 0.6, 0.2, 0.2945], ["Si", 0.9, 0.3, 0.2945], ["Si", 0.8, 0.6, 0.2945], ["Si", 0.1, 0.7, 0.2945], ["C", 0.25, 0.25, 0.2577], ["C", 0.35, 0.95, 0.2577], ["C", 0.45, 0.65, 0.2577], ["C", 0.55, 0.35, 0.2577], ["C", 0.65, 0.05, 0.2577], ["C", 0.75, 0.75, 0.2577], ["C", 0.85, 0.45, 0.2577], ["C", 0.95, 0.15, 0.2577], ["C", 0.05, 0.85, 0.2577], ["C", 0.15, 0.55, 0.2577], ["Si", 0.1, 0.2, 0.2209], ["Si", 0.2, 0.9, 0.2209], ["Si", 0.3, 0.6, 0.2209], ["Si", 0.4, 0.3, 0.2209], ["Si", 0.5, 1.0, 0.2209], ["Si", 0.6, 0.7, 0.2209], ["Si", 0.7, 0.4, 0.2209], ["Si", 0.8, 0.1, 0.2209], ["Si", 0.9, 0.8, 0.2209], ["Si", 1.0, 0.5, 0.2209], ["C", 0.15, 0.05, 0.1841], ["C", 0.45, 0.15, 0.1841], ["C", 0.35, 0.45, 0.1841], ["C", 0.65, 0.55, 0.1841], ["C", 0.55, 0.85, 0.1841], ["C", 0.85, 0.95, 0.1841], ["C", 0.75, 0.25, 0.1841], ["C", 0.05, 0.35, 0.1841], ["C", 0.95, 0.65, 0.1841], ["C", 0.25, 0.75, 0.1841], ["Si", 0.0, 0.0, 0.1473], ["Si", 0.3, 0.1, 0.1473], ["Si", 0.2, 0.4, 0.1473], ["Si", 0.5, 0.5, 0.1473], ["Si", 0.4, 0.8, 0.1473], ["Si", 0.7, 0.9, 0.1473], ["Si", 0.6, 0.2, 0.1473], ["Si", 0.9, 0.3, 0.1473], ["Si", 0.8, 0.6, 0.1473], ["Si", 0.1, 0.7, 0.1473], ["C", 0.25, 0.25, 0.1105], ["C", 0.35, 0.95, 0.1105], ["C", 0.45, 0.65, 0.1105], ["C", 0.55, 0.35, 0.1105], ["C", 0.65, 0.05, 0.1105], ["C", 0.75, 0.75, 0.1105], ["C", 0.85, 0.45, 0.1105], ["C", 0.95, 0.15, 0.1105], ["C", 0.05, 0.85, 0.1105], ["C", 0.15, 0.55, 0.1105], ["Si", 0.0962, 0.1988, 0.0724], ["Si", 0.1997, 0.901, 0.0754], ["Si", 0.302, 0.6001, 0.0745], ["Si", 0.4036, 0.3027, 0.0729], ["Si", 0.4996, 0.004, 0.0756], ["Si", 0.5984, 0.7034, 0.0756], ["Si", 0.6956, 0.4019, 0.0724], ["Si", 0.8029, 0.1031, 0.072], ["Si", 0.903, 0.8009, 0.075], ["Si", 0.9985, 0.4966, 0.0739], ["C", 0.1526, 0.0474, 0.0374], ["C", 0.4506, 0.1498, 0.0369], ["C", 0.3565, 0.4548, 0.0339], ["C", 0.6458, 0.5595, 0.0371], ["C", 0.5512, 0.8564, 0.0399], ["C", 0.8614, 0.95, 0.036], ["C", 0.7429, 0.2539, 0.0326], ["C", 0.0428, 0.3467, 0.0333], ["C", 0.9518, 0.6503, 0.0397], ["C", 0.2508, 0.7509, 0.0392], ["Si", 0.0214, 0.9738, 0.9974], ["Si", 0.2983, 0.1057, 0.0017], ["Si", 0.2, 0.3995, 0.002], ["Si", 0.4986, 0.5392, 0.9972], ["Si", 0.3945, 0.8218, 0.0062], ["Si", 0.7075, 0.894, 0.0055], ["Si", 0.5995, 0.1722, 0.9977], ["Si", 0.8759, 0.3307, 0.9925], ["Si", 0.8, 0.6152, 0.0038], ["Si", 0.1046, 0.6861, 0.0041], ["O", 0.518, 0.8052, 0.784], ["O", 0.893, 0.4996, 0.7818], ["Sc", 0.9389, 0.1044, 0.6305], ["O", 0.9284, 0.7848, 0.8288], ["Sc", 0.2267, 0.2664, 0.6287], ["O", 0.8565, 0.4139, 0.6922], ["Sc", 0.036, 0.6538, 0.794], ["O", 0.7384, 0.2112, 0.6239], ["O", 0.1282, 0.5125, 0.558], ["O", 0.6904, 0.6476, 0.8749], ["O", 0.6095, 0.0269, 0.6987], ["Sc", 0.9099, 0.7994, 0.6821], ["O", 0.0247, 0.3076, 0.6213], ["N", 0.8754, 0.1114, 0.8605], ["Sc", 0.1858, 0.2864, 0.8112], ["Sc", 0.2176, 0.7689, 0.7142], ["N", 0.8439, 0.9409, 0.4754], ["Sc", 0.1228, 0.1068, 0.727], ["O", 0.7359, 0.5656, 0.4811], ["Sc", 0.1359, 0.0288, 0.5471], ["O", 0.0582, 0.8203, 0.9757], ["N", 0.7114, 0.2776, 0.7692], ["Sc", 0.0387, 0.3382, 0.5424], ["O", 0.3533, 0.3039, 0.8498], ["O", 0.3499, 0.9596, 0.9763], ["O", 0.2341, 0.2372, 0.552], ["Sc", 0.6941, 0.1052, 0.8976], ["O", 0.8407, 0.3972, 0.5561], ["N", 0.4398, 0.1469, 0.4736], ["Sc", 0.0067, 0.193, 0.903], ["O", 0.3575, 0.4239, 0.6159], ["Sc", 0.8618, 0.3069, 0.8156], ["Sc", 0.0265, 0.4245, 0.7294], ["Sc", 0.4344, 0.1499, 0.707], ["O", 0.6627, 0.5142, 0.6145], ["O", 0.4332, 0.1429, 0.6316], ["Sc", 0.7012, 0.4576, 0.7347], ["N", 0.6425, 0.3201, 0.8698], ["Sc", 0.7336, 0.4782, 0.9074], ["O", 0.1472, 0.0622, 0.6188], ["Sc", 0.386, 0.641, 0.8009], ["O", 0.5323, 0.3554, 0.6948], ["Sc", 0.4317, 0.1527, 0.5423], ["O", 0.5373, 0.2155, 0.9494], ["O", 0.0448, 0.3435, 0.8567], ["Sc", 0.3639, 0.454, 0.7186], ["O", 0.2543, 0.2561, 0.9735], ["O", 0.3872, 0.6586, 0.7125], ["O", 0.3343, 0.6872, 0.5681], ["Sc", 0.5299, 0.744, 0.9023], ["Sc", 0.6903, 0.7148, 0.6264], ["Sc", 0.9683, 0.9819, 0.8155], ["O", 0.7862, 0.9674, 0.7812], ["O", 0.5476, 0.486, 0.9472], ["Sc", 0.8316, 0.8955, 0.5455], ["N", 0.1606, 0.0676, 0.7997], ["O", 0.174, 0.787, 0.647], ["O", 0.3373, 0.9661, 0.5587], ["Sc", 0.6723, 0.5203, 0.5392], ["O", 0.0287, 0.6809, 0.7257], ["O", 0.8522, 0.249, 0.9443], ["Sc", 0.7014, 0.826, 0.8254], ["O", 0.31, 0.4388, 0.4716], ["O", 0.3942, 0.6509, 0.8656], ["N", 0.7406, 0.248, 0.4741], ["Sc", 0.3374, 0.9649, 0.7878], ["O", 0.6234, 0.0327, 0.555], ["Sc", 0.4581, 0.3433, 0.9039], ["O", 0.5132, 0.8465, 0.6288], ["O", 0.9208, 0.6487, 0.6251], ["O", 0.1565, 0.5459, 0.976], ["Sc", 0.5455, 0.8165, 0.714], ["Sc", 0.7447, 0.2103, 0.5433], ["O", 0.2241, 0.7711, 0.7867], ["O", 0.5404, 0.8465, 0.4713], ["O", 0.2013, 0.4844, 0.7738], ["Sc", 0.5355, 0.2962, 0.8068], ["O", 0.0006, 0.2519, 0.7643], ["Sc", 0.5466, 0.3465, 0.6256], ["O", 0.4442, 0.6929, 0.9742], ["Sc", 0.1109, 0.6945, 0.5889], ["O", 0.668, 0.0274, 0.9751], ["N", 0.0358, 0.3439, 0.4728], ["O", 0.7443, 0.7555, 0.9762], ["Sc", 0.3317, 0.4911, 0.5491], ["O", 0.6794, 0.7386, 0.5556], ["O", 0.9358, 0.1131, 0.5548], ["O", 0.8089, 0.9165, 0.6199], ["Sc", 0.3107, 0.938, 0.633], ["O", 0.1445, 0.044, 0.4718], ["N", 0.9491, 0.0233, 0.6969], ["Sc", 0.6279, 0.0295, 0.6268], ["O", 0.0394, 0.0655, 0.9538], ["O", 0.4927, 0.5561, 0.5033], ["Sc", 0.7759, 0.1022, 0.7332], ["O", 0.5007, 0.4788, 0.7744], ["O", 0.4377, 0.1444, 0.7748], ["Sc", 0.8668, 0.4442, 0.6253], ["O", 0.0335, 0.8487, 0.5531], ["N", 0.3096, 0.9658, 0.7125], ["O", 0.5544, 0.3231, 0.5545], ["N", 0.7174, 0.7206, 0.6963], ["O", 0.9756, 0.6575, 0.4677], ["N", 0.6026, 0.927, 0.8763], ["Sc", 0.4799, 0.8122, 0.5467], ["N", 0.8429, 0.4885, 0.9694], ["O", 0.2551, 0.7528, 0.4679], ["N", 0.2325, 0.2836, 0.7017]]}, "structure_after_r2scan": {"lattice_angstrom": [[8.708, 4.354, 0.0], [-4.354, 8.708, 0.0], [0.0, 0.0, 29.564]], "sites_fractional": [["Si", 0.9912, 0.9951, 0.4423], ["Si", 0.299, 0.0989, 0.4416], ["Si", 0.1769, 0.3906, 0.44], ["Si", 0.4675, 0.4955, 0.4495], ["Si", 0.4003, 0.7997, 0.4393], ["Si", 0.7018, 0.8979, 0.4423], ["Si", 0.595, 0.1979, 0.4439], ["Si", 0.8903, 0.2969, 0.4429], ["Si", 0.8315, 0.6049, 0.4397], ["Si", 0.1122, 0.7021, 0.4384], ["C", 0.2437, 0.2453, 0.4047], ["C", 0.349, 0.9497, 0.4047], ["C", 0.4497, 0.6449, 0.4073], ["C", 0.5433, 0.3546, 0.4095], ["C", 0.6467, 0.0476, 0.406], ["C", 0.753, 0.749, 0.4055], ["C", 0.8533, 0.4489, 0.4039], ["C", 0.9458, 0.146, 0.4057], ["C", 0.0525, 0.8518, 0.4045], ["C", 0.1501, 0.5477, 0.4035], ["Si", 0.0952, 0.197, 0.3684], ["Si", 0.1999, 0.9012, 0.3677], ["Si", 0.3006, 0.5976, 0.3681], ["Si", 0.3974, 0.3003, 0.3696], ["Si", 0.5001, 0.0001, 0.3684], ["Si", 0.6018, 0.6964, 0.3695], ["Si", 0.6972, 0.4024, 0.3703], ["Si", 0.7972, 0.0985, 0.3689], ["Si", 0.9008, 0.8012, 0.368], ["Si", 0.9997, 0.4987, 0.3671], ["C", 0.15, 0.05, 0.3314], ["C", 0.45, 0.15, 0.3314], ["C", 0.35, 0.45, 0.3314], ["C", 0.65, 0.55, 0.3314], ["C", 0.55, 0.85, 0.3314], ["C", 0.85, 0.95, 0.3314], ["C", 0.75, 0.25, 0.3314], ["C", 0.05, 0.35, 0.3314], ["C", 0.95, 0.65, 0.3314], ["C", 0.25, 0.75, 0.3314], ["Si", 0.0, 0.0, 0.2945], ["Si", 0.3, 0.1, 0.2945], ["Si", 0.2, 0.4, 0.2945], ["Si", 0.5, 0.5, 0.2945], ["Si", 0.4, 0.8, 0.2945], ["Si", 0.7, 0.9, 0.2945], ["Si", 0.6, 0.2, 0.2945], ["Si", 0.9, 0.3, 0.2945], ["Si", 0.8, 0.6, 0.2945], ["Si", 0.1, 0.7, 0.2945], ["C", 0.25, 0.25, 0.2577], ["C", 0.35, 0.95, 0.2577], ["C", 0.45, 0.65, 0.2577], ["C", 0.55, 0.35, 0.2577], ["C", 0.65, 0.05, 0.2577], ["C", 0.75, 0.75, 0.2577], ["C", 0.85, 0.45, 0.2577], ["C", 0.95, 0.15, 0.2577], ["C", 0.05, 0.85, 0.2577], ["C", 0.15, 0.55, 0.2577], ["Si", 0.1, 0.2, 0.2209], ["Si", 0.2, 0.9, 0.2209], ["Si", 0.3, 0.6, 0.2209], ["Si", 0.4, 0.3, 0.2209], ["Si", 0.5, 1.0, 0.2209], ["Si", 0.6, 0.7, 0.2209], ["Si", 0.7, 0.4, 0.2209], ["Si", 0.8, 0.1, 0.2209], ["Si", 0.9, 0.8, 0.2209], ["Si", 1.0, 0.5, 0.2209], ["C", 0.15, 0.05, 0.1841], ["C", 0.45, 0.15, 0.1841], ["C", 0.35, 0.45, 0.1841], ["C", 0.65, 0.55, 0.1841], ["C", 0.55, 0.85, 0.1841], ["C", 0.85, 0.95, 0.1841], ["C", 0.75, 0.25, 0.1841], ["C", 0.05, 0.35, 0.1841], ["C", 0.95, 0.65, 0.1841], ["C", 0.25, 0.75, 0.1841], ["Si", 0.0, 0.0, 0.1473], ["Si", 0.3, 0.1, 0.1473], ["Si", 0.2, 0.4, 0.1473], ["Si", 0.5, 0.5, 0.1473], ["Si", 0.4, 0.8, 0.1473], ["Si", 0.7, 0.9, 0.1473], ["Si", 0.6, 0.2, 0.1473], ["Si", 0.9, 0.3, 0.1473], ["Si", 0.8, 0.6, 0.1473], ["Si", 0.1, 0.7, 0.1473], ["C", 0.25, 0.25, 0.1105], ["C", 0.35, 0.95, 0.1105], ["C", 0.45, 0.65, 0.1105], ["C", 0.55, 0.35, 0.1105], ["C", 0.65, 0.05, 0.1105], ["C", 0.75, 0.75, 0.1105], ["C", 0.85, 0.45, 0.1105], ["C", 0.95, 0.15, 0.1105], ["C", 0.05, 0.85, 0.1105], ["C", 0.15, 0.55, 0.1105], ["Si", 0.0969, 0.198, 0.0724], ["Si", 0.2002, 0.8997, 0.075], ["Si", 0.3031, 0.5997, 0.0737], ["Si", 0.4041, 0.3019, 0.0722], ["Si", 0.4996, 0.004, 0.0747], ["Si", 0.5982, 0.7038, 0.0751], ["Si", 0.6965, 0.4017, 0.072], ["Si", 0.802, 0.1028, 0.0715], ["Si", 0.9027, 0.8008, 0.075], ["Si", 0.9984, 0.4969, 0.0736], ["C", 0.1518, 0.0457, 0.0375], ["C", 0.4509, 0.1499, 0.0356], ["C", 0.3587, 0.4537, 0.0329], ["C", 0.6472, 0.5599, 0.0371], ["C", 0.5501, 0.856, 0.0387], ["C", 0.8585, 0.9482, 0.0359], ["C", 0.7438, 0.2531, 0.0315], ["C", 0.0445, 0.3465, 0.0336], ["C", 0.9522, 0.6513, 0.0398], ["C", 0.2514, 0.75, 0.0386], ["Si", 0.019, 0.9703, 0.9984], ["Si", 0.2967, 0.104, 0.0013], ["Si", 0.2008, 0.3986, 0.0014], ["Si", 0.5039, 0.5371, 0.9961], ["Si", 0.3938, 0.82, 0.0045], ["Si", 0.7053, 0.8951, 0.0041], ["Si", 0.5975, 0.1775, 0.995], ["Si", 0.8812, 0.3302, 0.9929], ["Si", 0.8009, 0.6162, 0.0037], ["Si", 0.1046, 0.6852, 0.0036], ["O", 0.5431, 0.766, 0.7854], ["O", 0.9078, 0.4727, 0.7793], ["Sc", 0.953, 0.0822, 0.6287], ["O", 0.9505, 0.7588, 0.8278], ["Sc", 0.2417, 0.2409, 0.6279], ["O", 0.875, 0.3882, 0.6905], ["Sc", 0.0544, 0.6241, 0.7933], ["O", 0.7527, 0.1889, 0.621], ["O", 0.1415, 0.4911, 0.557], ["O", 0.7226, 0.6271, 0.876], ["O", 0.6275, 0.9984, 0.6968], ["Sc", 0.9327, 0.7747, 0.6807], ["O", 0.0399, 0.2849, 0.6187], ["N", 0.8862, 0.093, 0.8618], ["Sc", 0.1986, 0.2609, 0.8109], ["Sc", 0.2384, 0.7387, 0.7139], ["N", 0.847, 0.9403, 0.474], ["Sc", 0.1388, 0.0778, 0.7264], ["O", 0.7355, 0.5592, 0.479], ["Sc", 0.1497, 0.0076, 0.546], ["O", 0.0577, 0.8188, 0.9752], ["N", 0.7294, 0.249, 0.7668], ["Sc", 0.0527, 0.3167, 0.5414], ["O", 0.3719, 0.2824, 0.8464], ["O", 0.3471, 0.9585, 0.9752], ["O", 0.2476, 0.2162, 0.5507], ["Sc", 0.6988, 0.0886, 0.8969], ["O", 0.8544, 0.3753, 0.5541], ["N", 0.4435, 0.1438, 0.4724], ["Sc", 0.0144, 0.1851, 0.9038], ["O", 0.3716, 0.3995, 0.6154], ["Sc", 0.8707, 0.2835, 0.8162], ["Sc", 0.0448, 0.3906, 0.7287], ["Sc", 0.4536, 0.12, 0.7061], ["O", 0.6773, 0.4918, 0.6122], ["O", 0.448, 0.1171, 0.6299], ["Sc", 0.7228, 0.4307, 0.7343], ["N", 0.6648, 0.3067, 0.8652], ["Sc", 0.7618, 0.454, 0.9087], ["O", 0.1621, 0.0377, 0.6169], ["Sc", 0.4116, 0.6051, 0.8024], ["O", 0.5474, 0.3241, 0.6933], ["Sc", 0.4446, 0.131, 0.5417], ["O", 0.5421, 0.2295, 0.9467], ["O", 0.0577, 0.3262, 0.855], ["Sc", 0.3818, 0.4259, 0.7172], ["O", 0.2489, 0.2525, 0.9735], ["O", 0.4084, 0.6304, 0.71], ["O", 0.3443, 0.6673, 0.5679], ["Sc", 0.5612, 0.7105, 0.9056], ["Sc", 0.71, 0.6925, 0.6246], ["Sc", 0.9849, 0.959, 0.8184], ["O", 0.8067, 0.9413, 0.7822], ["O", 0.5676, 0.4929, 0.9467], ["Sc", 0.8445, 0.8742, 0.544], ["N", 0.1784, 0.0386, 0.7992], ["O", 0.1851, 0.7627, 0.6468], ["O", 0.3498, 0.9446, 0.5565], ["Sc", 0.6856, 0.4957, 0.5371], ["O", 0.0471, 0.6603, 0.7257], ["O", 0.8602, 0.2591, 0.9418], ["Sc", 0.7231, 0.7983, 0.8271], ["O", 0.3127, 0.4371, 0.4699], ["O", 0.4375, 0.579, 0.8683], ["N", 0.743, 0.2472, 0.4731], ["Sc", 0.3533, 0.9348, 0.7883], ["O", 0.6364, 0.0118, 0.5532], ["Sc", 0.4753, 0.3675, 0.8953], ["O", 0.5286, 0.8233, 0.6236], ["O", 0.9342, 0.6264, 0.6228], ["O", 0.1562, 0.5449, 0.9754], ["Sc", 0.5658, 0.7884, 0.7153], ["Sc", 0.7582, 0.188, 0.5415], ["O", 0.2506, 0.7364, 0.7877], ["O", 0.5441, 0.8424, 0.4702], ["O", 0.2162, 0.4542, 0.7722], ["Sc", 0.5525, 0.2639, 0.8045], ["O", 0.0159, 0.2206, 0.7639], ["Sc", 0.562, 0.323, 0.6247], ["O", 0.4436, 0.6893, 0.9728], ["Sc", 0.1228, 0.6733, 0.5876], ["O", 0.6663, 0.0292, 0.9731], ["N", 0.0389, 0.3407, 0.4714], ["O", 0.7422, 0.7549, 0.9748], ["Sc", 0.3444, 0.4705, 0.5494], ["O", 0.6967, 0.7169, 0.5537], ["O", 0.9503, 0.0937, 0.5529], ["O", 0.8248, 0.8958, 0.617], ["Sc", 0.3244, 0.9122, 0.6323], ["O", 0.1477, 0.0414, 0.4705], ["N", 0.966, 0.9983, 0.6944], ["Sc", 0.6432, 0.0062, 0.6255], ["O", 0.0293, 0.0628, 0.9552], ["O", 0.5011, 0.5396, 0.5032], ["Sc", 0.7949, 0.0718, 0.7332], ["O", 0.5174, 0.4478, 0.772], ["O", 0.4601, 0.1069, 0.7733], ["Sc", 0.8807, 0.4203, 0.624], ["O", 0.0463, 0.8278, 0.5509], ["N", 0.3275, 0.9359, 0.711], ["O", 0.5671, 0.3009, 0.5534], ["N", 0.7365, 0.6988, 0.6942], ["O", 0.9748, 0.6567, 0.4661], ["N", 0.6175, 0.8986, 0.8772], ["Sc", 0.4948, 0.7915, 0.5488], ["N", 0.8509, 0.4889, 0.971], ["O", 0.2558, 0.7511, 0.4663], ["N", 0.2458, 0.2549, 0.7006]]}, "definitions": "The barrier for holes is the channel's valence edge less the insulator's, and that for electrons is the insulator's conduction edge less the channel's. By our own rule, the glass's valence edge passes over one filled level for every 20 anions, which in oxides usually puts it 0.2 to 0.7 eV under the highest, and with nitrogen can put it further. Its conduction edge passes over up to as many empty levels that are spread over fewer than ten atoms.", "run_times": ["r²SCAN and HSE06 on the channel's crystal in our DFT code (8 atoms): 9 s on 16 vCPUs (AMD EPYC).", "melt, quench and vibrations of the glass with PET-MAD, 6 runs (111 atoms): 2,150 to 3,052 s each on 4 vCPUs (AMD EPYC).", "r²SCAN relaxation of the glass in our DFT code, 6 runs (111 atoms): 110 to 564 s each on 16 vCPUs (AMD EPYC).", "levels of the glass in our DFT code, once with HSE06 and twice with dielectric-dependent PBE0, 6 runs (111 atoms): 247 to 531 s each on 16 vCPUs (AMD EPYC).", "melt and quench of the insulator on the channel with PET-MAD, 10 runs (238 atoms): 1,151 to 2,953 s each on 16 vCPUs (AMD EPYC).", "r²SCAN relaxation of the stack in our DFT code, 10 runs (238 atoms): 94 to 284 s each on 16 vCPUs (AMD EPYC, Intel Xeon)."]}